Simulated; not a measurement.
{"formula": "SrRhBi3", "space_group": "Pmn2_1", "property": "Bader charges", "method": {"name": "r²SCAN+rVV10, with Bader's analysis of the density", "program": "our DFT code", "known_error": "In our tests on over 100 crystals, our DFT code's and VASP's mean charges of an element differed by 0.01 e in the median, and by about 0.3 e at most, in perchlorates, where our DFT code's match a calculation with all the electrons."}, "notes": ["Sites are numbered by element in the order of the structure's list, and are given only where an element's atoms differ by 0.05 e or more.", "A Bader charge is not an oxidation state: in a salt it's usually smaller, and in an alloy it also counts how the atoms share the space.", "Our own script averages the atoms' charges, and gives any maximum of the density on a bond between two like atoms of a non-metal or metalloid to those atoms.", "Electrons between the atoms, as in an electride, count as an atom's unless the density has a maximum there.", "The values leave out spin–orbit coupling."], "structure": {"cell": {"a": 7.043, "b": 6.314, "c": 6.438}, "sites": [["Sr", "2a", 0, 0.1461, 0], ["Rh", "2a", 0, 0.5962, 0.2483], ["Bi", "2a", 0, 0.8891, 0.545], ["Bi", "4b", 0.2461, 0.3318, 0.4445]], "relaxed_in": "r²SCAN+rVV10", "starting_structure": "a calculated one from the Alexandria database"}, "values": {"mean_charges_e": {"Sr": 1.39, "Rh": -0.74, "Bi": -0.22}, "charges_of_unlike_sites_e": {"Bi1": -0.44, "Bi2": -0.1}, "mean_basin_volumes_Å3": {"Sr": 20.5, "Rh": 22.9, "Bi": 33.2}}, "ground_state": {"method": "r²SCAN+rVV10", "program": "our DFT code", "energy_above_hull_meV_per_atom": 85, "magnetic_order": "none"}, "run_times": {"this_property": ["Our DFT code, r²SCAN+rVV10 single point with Bader charges (10 atoms, 336 k-points): 17 s on 16 vCPUs (AMD EPYC)."]}}